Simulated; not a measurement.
{"formula": "Sc5Pb3", "space_group": "P6_3/mcm", "property": "relaxed structure and ground state", "method": {"name": "r²SCANh", "program": "dft", "in_general": "The crystal is relaxed with density functional theory in a plane-wave PAW code, using r²SCANh, a hybrid of r²SCAN with a tenth of exact exchange, with spin. DFT starts from a learned potential's guess (PET-MAD or PET-OMat) where that lies near the starting structure, and from the starting structure too where the guess goes far. A few collinear magnetic orders are tried wherever a moment survives, and the relaxation keeps the starting symmetry unless such an order lowers it. All this is at 0 K, for perfectly ordered crystals, without zero-point energy, spin–orbit coupling, a Hubbard U or long-range dispersion forces. Here r²SCAN relaxes each crystal first and searches its magnetic orders. r²SCANh then relaxes it again on a coarser k-mesh, and its energy is corrected to the usual mesh by the change that r²SCAN shows between the two. That leaves an error of about 2 meV per atom in an insulator, and up to 20 in a metal. Where both functionals give a crystal no moments and a gap of over 0.15 eV, and r²SCAN shows that the coarser mesh displaces its structure, that is corrected in the same way."}, "notes": ["r²SCANh began from r²SCAN's result, and ran on a coarser k-mesh. Its energy is corrected to the usual mesh by the change that r²SCAN shows between the two, which in a metal leaves it uncertain by 5 to 20 meV per atom."], "structure": {"cell": {"a": 8.488, "c": 6.188}, "sites": [["Sc", "4d", "1/3", "2/3", 0], ["Sc", "6g", 0.2363, 0, 0.25], ["Pb", "6g", 0.6074, 0, 0.25]], "relaxed_in": "r²SCANh", "starting_structure": "a measured one from the Crystallography Open Database", "before_relaxation": {"space_group": "P6_3/mcm", "cell": {"a": 8.467, "c": 6.158}, "sites": [["Sc", "4d", "1/3", "2/3", 0], ["Sc", "6g", 0.24, 0, 0.25], ["Pb", "6g", 0.606, 0, 0.25]]}}, "values": {"volume_Å3_per_atom": 24.13, "density_g_per_cm3": 7.28, "formation_energy_eV_per_atom": -0.623, "band_gap_eV": 0.0, "magnetic_order": "none"}, "measured": ["Measured at an unlisted temperature: a = 8.467 Å and c = 6.158 Å (Jeitschko and Parthé, Acta Crystallographica 19, 275, 1965; COD 2310215). The relaxed volume is 1.0% larger. In the measured cell, the relaxed fractional coordinates put every atom within 0.04 Å of its measured place."], "notes_on_the_results": {"notes": ["Relaxed Sc₅Pb₃: space group P6_3/mcm, 16 atoms in the primitive cell, 24.13 Å³ per atom, 7.28 g/cm³", "Neighbours: Sc1 has 6 Pb at 3.04 Å and 8 Sc (2 at 3.09 and 6 at 3.66 Å). Sc2 has 5 Pb (2 at 2.91, 1 at 3.15 and 2 at 3.37 Å) and 10 Sc (2 at 3.47, 4 at 3.66 and 4 at 3.69 Å). Pb has 9 Sc at 2.91 to 3.37 Å. The shortest Pb–Pb distance is 3.59 Å.", "Formation energy: −0.623 eV per atom, from hcp Sc (space group P6_3/mmc, ferromagnetic in the lowest state that our search found in r²SCANh, unlike the real metal; the moments lower it by about 75 meV per atom) and fcc Pb (space group Fm-3m).", "Magnetism: no moments. r²SCAN gives moments, which didn't survive in r²SCANh. Weak ones can be lost as a run starts, so that isn't certain.", "r²SCAN had relaxed the crystal to 24.25 Å³ per atom.", "Band gap (r²SCANh): none, so it is a metal."]}, "run_times": {"this_calculation": ["The learned potential PET-MAD, first guess at the structure, which DFT may not use (16 atoms): 13 s on 4 vCPUs (AMD EPYC).", "r²SCAN single point, 10 runs (16 atoms): from 6 s (36 k-points) to 2.0 min (96 k-points, spin-polarised, light settings) on 4 vCPUs, summing to 6.4 min.", "r²SCAN single point, 3 runs (spin-polarised, light settings): from 43 s (16 atoms, 96 k-points) to 96 s (32 atoms, 48 k-points) on 16 vCPUs, summing to 3.1 min.", "r²SCAN relaxation (16 atoms, 150 k-points, 5 steps): 7 s on 16 vCPUs (AMD EPYC).", "r²SCAN single point (16 atoms, 96 k-points, spin-polarised, light settings): 2.0 min on 4 vCPUs (Intel Xeon 6975P-C).", "r²SCANh single point, 2 runs (16 atoms, 36 k-points): 69 s and 4.2 min (spin-polarised) on 16 vCPUs (AMD EPYC).", "r²SCANh relaxation (16 atoms, 36 k-points, 4 steps): 3.8 min on 16 vCPUs (AMD EPYC).", "Together these used 3.9 vCPU-hours."]}}